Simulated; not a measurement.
{"formula": "CuC3N3H4Br", "space_group": "P-1", "property": "Seebeck coefficient against doping and temperature", "of": {"carriers": "holes"}, "method": {"name": "Boltzmann equation at a constant relaxation time, on r²SCAN's bands with spin–orbit coupling and without rVV10", "program": "The DFT code and BoltzTraP2 26.3.1", "known_error": "In our only tests with gaps over 1 eV in r²SCAN, on three oxides and TiCoSb, whose gaps reach 2.2 eV, it fell short of all 14 measured coefficients, typically by a third."}, "notes": ["BoltzTraP2 interpolated the bands from 172 k-points that symmetry leaves distinct, and misses further points near the edges by about 3 meV.", "Each mass is that of one parabolic band with as many holes and the same conductivity or Seebeck coefficient.", "The values without an axis are for grains of all orientations side by side. In so low a symmetry the axes are the conductivity's principal ones, which are found anew at each doping and temperature.", "While one sign of carrier conducts, the coefficient depends on how the relaxation time changes with energy, and not on its length. The second set of values has scattering in proportion to the density of states, which in doped crystals missed measurements by more, nearly always falling short, and sometimes had the wrong sign.", "Doping only moves the Fermi level in the static crystal's bands, which is crude at 10²¹ per cm³. Phonon drag and polarons are left out, and whether the crystal can be so doped or so heated isn't calculated.", "The remaining notes are on the crystal's structure and ground state.", "r²SCAN binds monovalent Cu in halides too weakly against divalent Cu and the metal, by 0.3 to 0.5 eV for each Cu atom in our tests against measurement. So it makes the real CuCl, CuBr and CuI unstable, and halides with less Cu too stable.", "r²SCAN+rVV10 puts Cu's and Ag's filled d levels too high, so such a compound's gap is typically 0.6 to 1.1 eV too narrow, and can close."], "caution": "Some of these results are doubtful; see the notes after them.", "structure": {"cell": {"a": 6.063, "b": 6.665, "c": 7.411, "alpha": 83.05, "beta": 71.29, "gamma": 86.72}, "sites": [["Cu", "2i", 0.0165, 0.2598, 0.4766], ["C", "2i", 0.2836, 0.8064, 0.7632], ["C", "2i", 0.3447, 0.1275, 0.6948], ["C", "2i", 0.4446, 0.0528, 0.0899], ["N", "2i", 0.1667, 0.8753, 0.6461], ["N", "2i", 0.2047, 0.0816, 0.6033], ["N", "2i", 0.3982, 0.9595, 0.7964], ["H", "2i", 0.291, 0.6523, 0.8252], ["H", "2i", 0.282, 0.9807, 0.1777], ["H", "2i", 0.4135, 0.2749, 0.6895], ["H", "2i", 0.4101, 0.2125, 0.0547], ["Br", "2i", 0.2244, 0.5438, 0.2511]], "relaxed_in": "r²SCAN+rVV10", "starting_structure": "a measured one from the Crystallography Open Database"}, "values": {"net_doping_per_cm3": [1e+18, 1e+19, 1e+20, 1e+21], "seebeck_coefficient_microvolt_per_K": {"300 K": [768, 570, 372, 170], "600 K": [821, 622, 424, 226], "900 K": [851, 652, 454, 255]}, "seebeck_coefficient_with_scattering_by_density_of_states_microvolt_per_K": {"300 K": [754, 556, 358, 164], "600 K": [812, 614, 416, 218], "900 K": [844, 646, 448, 249]}, "seebeck_coefficient_by_axis_microvolt_per_K": {"best conducting": {"300 K": [779, 580, 382, 178], "600 K": [824, 625, 427, 228], "900 K": [849, 651, 452, 253]}, "second": {"300 K": [732, 533, 335, 137], "600 K": [806, 607, 409, 215], "900 K": [858, 659, 461, 266]}, "third": {"300 K": [737, 539, 340, 138], "600 K": [811, 613, 415, 220], "900 K": [861, 662, 464, 269]}}, "conductivity_over_relaxation_time_1e18_per_ohm_m_s": {"300 K": [0.0016, 0.016, 0.16, 1.4], "600 K": [0.001, 0.01, 0.1, 0.97], "900 K": [0.00079, 0.0079, 0.079, 0.75]}, "conductivity_over_relaxation_time_by_axis_1e18_per_ohm_m_s": {"best conducting": {"300 K": [0.0037, 0.037, 0.37, 3.5], "600 K": [0.0026, 0.026, 0.25, 2.4], "900 K": [0.0019, 0.019, 0.19, 1.8]}, "second": {"300 K": [0.0008, 0.0079, 0.077, 0.61], "600 K": [0.00041, 0.0041, 0.041, 0.37], "900 K": [0.00031, 0.0031, 0.03, 0.29]}, "third": {"300 K": [0.00031, 0.0031, 0.03, 0.24], "600 K": [0.00017, 0.0017, 0.016, 0.15], "900 K": [0.00013, 0.0013, 0.013, 0.12]}}, "fermi_level_below_the_valence_band_top_eV": {"300 K": [-0.19, -0.13, -0.07, 0.0], "600 K": [-0.42, -0.3, -0.18, -0.05], "900 K": [-0.66, -0.48, -0.3, -0.12]}, "conductivity_mass_in_electron_masses": {"300 K": [17, 17, 18, 20], "600 K": [27, 27, 27, 29], "900 K": [36, 36, 36, 38]}, "seebeck_mass_in_electron_masses": {"300 K": [8.4, 8.4, 8.3, 7.4], "600 K": [6.3, 6.3, 6.3, 6.0], "900 K": [5.3, 5.3, 5.3, 5.1]}, "highest_power_factor_over_relaxation_time_1e10_W_per_m_K2_s": {"300 K": 4.3, "600 K": 4.9, "900 K": 4.9}, "doping_at_that_power_factor_per_cm3": {"300 K": 7e+20, "600 K": 1e+21, "900 K": 1e+21}, "seebeck_coefficient_at_that_power_factor_microvolt_per_K": {"300 K": 198, "600 K": 226, "900 K": 255}, "gap_of_these_bands_eV": 2.49}, "ground_state": {"method": "r²SCAN+rVV10", "program": "dft", "energy_above_hull_meV_per_atom": 232, "magnetic_order": "none"}, "notes_on_the_results": {"notes": ["The holes are so heavy that they may hop rather than move in bands, which the calculation assumes.", "The bands have a gap of 2.49 eV, against a gap of 2.50 eV without spin–orbit coupling.", "Within 0.3 eV of their top, the valence bands have maxima at the zone-boundary point k = (0.5, 0.5, 0.5) (one valley), at the zone-boundary point k = (0.5, 0, 0.5) (one valley, 0.11 eV lower), at Γ (one valley, 0.14 eV lower) and at the zone-boundary point k = (0.5, 0.5, 0.5) (one valley, 0.29 eV lower). Here k is in the reciprocal axes of the conventional cell. Valleys with a barrier of under 15 meV between them count as one.", "The highest power factor is sought among the dopings of 10¹⁷ to 10²¹ per cm³ that give the coefficient the carriers' own sign, and leave the Fermi level within 0.5 eV of the gap. At 600 and 900 K it is still rising at one of those limits."]}, "run_times": {"this_property": ["r²SCAN single point (24 atoms, 36 k-points): 13 s on 4 vCPUs (AMD EPYC).", "r²SCAN single point (24 atoms, 144 k-points): 15 s on 16 vCPUs (AMD EPYC).", "r²SCAN single point with band energies, 2 runs (24 atoms, 36 k-points): 8 s (bands at 67 k-points) and 13 s (bands at 155 k-points) on 16 vCPUs (AMD EPYC).", "r²SCAN+SOC single point with band energies, 2 runs (24 atoms, 36 k-points): 26 s (bands at 74 k-points) and 48 s (bands at 138 k-points) on 16 vCPUs (AMD EPYC).", "BoltzTraP2, band interpolation and Boltzmann transport (24 atoms, 15 bands, 172 irreducible k-points): 5 s on 4 vCPUs (Intel Xeon).", "BoltzTraP2, band interpolation and search for valleys (24 atoms, 15 bands, 172 irreducible k-points): 2 s on 4 vCPUs (Intel Xeon).", "Together these used 31 vCPU-minutes."]}}